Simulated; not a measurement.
{"formula": "Ca3HfSi2O9", "space_group": "P2_1/c", "property": "dielectric response", "method": {"name": "r²SCAN perturbation theory, at 0 K", "program": "dft", "known_error": "In our tests against measurements, in r²SCAN, electronic permittivities under 5, in transition metals' compounds, were typically 10% off (4 crystals), and static ones under 20 were 4% off (85, mostly measured at room temperature)."}, "notes": ["The indices and the reflectance, at normal incidence, hold well below the gap and above the vibrations, and the polarisability is by Clausius and Mossotti's relation. A single permittivity is a mean over directions, and the single index and the reflectance follow from the mean electronic permittivity. The principal indices are listed lowest first, and the birefringence is their spread.", "Tensors have x along a and y in the plane of a and b, and a Born tensor is that of the atom at its site's listed position, with a row for each direction of the field. An element's sites are numbered in the structure's order.", "The listed frequencies are harmonic, at Γ and transverse, with each degenerate set given once. Stability away from Γ wasn't calculated.", "The values leave out spin–orbit coupling.", "The remaining notes are on the crystal's structure and ground state.", "The gap in r²SCAN is typically 20 to 30% too narrow, by our tests."], "structure": {"cell": {"a": 7.362, "b": 10.143, "c": 10.417, "beta": 91.27}, "sites": [["Ca", "4e", 0.1184, 0.1695, 0.0868], ["Ca", "4e", 0.3641, 0.0789, 0.3885], ["Ca", "4e", 0.3728, 0.6954, 0.4007], ["Hf", "4e", 0.1216, 0.562, 0.1156], ["Si", "4e", 0.1681, 0.6233, 0.6828], ["Si", "4e", 0.4011, 0.1366, 0.8077], ["O", "4e", 0.0853, 0.0035, 0.2549], ["O", "4e", 0.0929, 0.112, 0.5113], ["O", "4e", 0.1054, 0.7346, 0.2393], ["O", "4e", 0.1441, 0.6131, 0.5302], ["O", "4e", 0.3034, 0.0016, 0.7619], ["O", "4e", 0.3402, 0.6088, 0.0161], ["O", "4e", 0.3558, 0.2328, 0.2235], ["O", "4e", 0.3794, 0.1691, 0.9574], ["O", "4e", 0.384, 0.607, 0.728]], "relaxed_in": "r²SCAN", "starting_structure": "a calculated one from the Materials Project"}, "values": {"static_permittivity": 11.1, "electronic_permittivity": 3.09, "ionic_permittivity": 7.98, "refractive_index": 1.76, "principal_refractive_indices": [1.746, 1.758, 1.766], "birefringence": 0.021, "reflectance_below_the_gap": 0.075, "electronic_polarisability_Å3_per_formula_unit": 19.0, "static_permittivity_tensor": [[12.1, 0, -0.26], [0, 11.2, 0], [-0.26, 0, 9.93]], "electronic_permittivity_tensor": [[3.12, 0, 0.01], [0, 3.05, 0], [0.01, 0, 3.09]], "born_charges_e": [{"site": "Ca1", "mean": 2.48, "tensor": [[2.46, 0.07, 0.03], [0.1, 2.52, -0.24], [0.01, -0.15, 2.46]]}, {"site": "Ca2", "mean": 2.35, "tensor": [[2.55, 0.27, -0.05], [0.14, 2.35, -0.15], [-0.04, -0.22, 2.15]]}, {"site": "Ca3", "mean": 2.42, "tensor": [[2.34, -0.01, -0.08], [0.09, 2.3, 0.2], [0.03, 0.15, 2.63]]}, {"site": "Hf", "mean": 4.7, "tensor": [[5.08, 0.42, 0.23], [0.4, 4.07, 0.21], [0.05, 0.37, 4.94]]}, {"site": "Si1", "mean": 3.13, "tensor": [[2.96, 0.18, 0.06], [0.01, 3.36, -0.18], [0.07, -0.53, 3.07]]}, {"site": "Si2", "mean": 3.12, "tensor": [[3.15, 0.25, -0.04], [0.16, 3.18, 0.23], [0.08, 0.44, 3.02]]}, {"site": "O1", "mean": -2.08, "tensor": [[-2.1, 0.5, 0.68], [0.42, -2.01, -0.47], [0.62, -0.51, -2.14]]}, {"site": "O2", "mean": -2.22, "tensor": [[-2.17, 0.02, -0.59], [-0.03, -2.36, 0.26], [-0.55, 0.31, -2.14]]}, {"site": "O3", "mean": -2.01, "tensor": [[-1.44, -0.24, 0.07], [-0.16, -2.66, -0.28], [0.07, -0.36, -1.92]]}, {"site": "O4", "mean": -1.86, "tensor": [[-1.62, -0.07, -0.08], [-0.04, -1.65, 0.11], [-0.08, 0.16, -2.31]]}, {"site": "O5", "mean": -2.06, "tensor": [[-1.97, -0.63, -0.75], [-0.48, -2.14, -0.44], [-0.69, -0.48, -2.08]]}, {"site": "O6", "mean": -2.22, "tensor": [[-2.77, -0.22, 0.58], [-0.37, -1.93, 0.26], [0.54, 0.08, -1.96]]}, {"site": "O7", "mean": -1.9, "tensor": [[-1.74, -0.2, -0.13], [-0.13, -2.03, -0.15], [-0.09, -0.12, -1.93]]}, {"site": "O8", "mean": -1.89, "tensor": [[-1.75, -0.06, 0.07], [-0.03, -1.57, -0.17], [0.07, -0.19, -2.36]]}, {"site": "O9", "mean": -1.95, "tensor": [[-2.99, -0.08, 0], [-0.04, -1.43, 0.17], [-0.09, 0.2, -1.44]]}], "infrared_active_frequencies_cm-1": [78, 88, 91, 97, 99, 116, 122, 127, 133, 137, 142, 146, 150, 161, 163, 166, 180, 180, 182, 195, 195, 200, 204, 225, 226, 231, 235, 237, 246, 252, 258, 259, 268, 274, 277, 288, 288, 295, 300, 318, 321, 332, 343, 343, 351, 360, 362, 376, 381, 386, 405, 406, 414, 428, 439, 452, 453, 474, 478, 483, 495, 500, 503, 516, 517, 535, 540, 568, 570, 627, 629, 660, 666, 859, 861, 921, 923, 950, 954, 971, 979, 985, 988, 1032, 1035, 1040, 1051], "permittivity_that_each_adds": [0.0, 0.04, 0.6, 0.41, 0.24, 0.07, 0.03, 0.03, 0.0, 0.07, 0.05, 0.01, 0.16, 0.12, 0.26, 0.03, 0.04, 0.19, 0.16, 0.28, 0.07, 0.04, 0.05, 0.24, 0.24, 0.15, 0.09, 0.51, 0.06, 0.49, 0.05, 0.15, 0.06, 0.02, 0.3, 0.02, 0.41, 0.08, 0.06, 0.01, 0.05, 0.0, 0.0, 0.23, 0.0, 0.04, 0.02, 0.03, 0.18, 0.15, 0.04, 0.04, 0.05, 0.03, 0.11, 0.01, 0.23, 0.04, 0.01, 0.11, 0.05, 0.03, 0.03, 0.0, 0.03, 0.02, 0.08, 0.0, 0.01, 0.03, 0.01, 0.0, 0.0, 0.0, 0.08, 0.07, 0.02, 0.03, 0.04, 0.03, 0.04, 0.05, 0.02, 0.0, 0.02, 0.0, 0.04], "other_optical_frequencies_cm-1": [86, 92, 93, 97, 106, 116, 123, 124, 132, 134, 134, 141, 148, 153, 154, 161, 164, 169, 172, 178, 180, 197, 198, 208, 208, 217, 227, 231, 241, 242, 244, 254, 255, 262, 268, 273, 283, 288, 296, 297, 298, 306, 315, 319, 321, 345, 349, 349, 356, 362, 375, 382, 398, 405, 410, 415, 438, 438, 446, 454, 461, 471, 490, 493, 518, 520, 539, 553, 556, 565, 569, 575, 622, 622, 667, 669, 857, 863, 924, 926, 950, 961, 963, 982, 985, 1019, 1030, 1035, 1040, 1045], "highest_polar_longitudinal_frequency_cm-1": 1092}, "ground_state": {"method": "r²SCAN", "program": "dft", "energy_above_hull_meV_per_atom": 0, "magnetic_order": "none"}, "notes_on_the_results": {"notes": ["Of the 7.98 that the ions add to the mean permittivity, 0.60 comes from the vibration at 91 cm⁻¹ (kinetic energy 53% Hf, 22% O and 20% Ca). The polar vibrations' mean frequency, weighted by what each adds and taken over inverse squares, is 175 cm⁻¹.", "The lowest optical vibration's kinetic energy is 56% Hf, 24% Ca and 19% O, and the highest one's 60% O and 40% Si.", "The structure's symmetry forbids piezoelectricity."]}, "run_times": {"this_property": ["r²SCAN DFPT Γ-point phonons, permittivity and Born charges with their ground state (60 atoms, 12 k-points, further k-points of its own for the field's response): 7.9 min on 16 vCPUs (Intel Xeon)."]}}